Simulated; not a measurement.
{"formula": "YbSe", "space_group": "Fm-3m", "property": "the elastic constants, and the bulk, shear and Young's moduli", "method": {"name": "small strains, starting from the crystal as relaxed in AM05", "program": "VASP 6.6.1", "run_in": "AM05", "as_run": ["VASP strained the relaxed crystal, in AM05."], "in_general": "The cell is strained slightly along each independent direction, its atoms are relaxed, and the elastic constants are read from the stresses, in the ground state's own method and magnetic order. The moduli are Hill's means for a dense polycrystal at 0 K. They say how a perfect crystal gives at first, and nothing of when it yields or breaks. Our DFT code, VASP or ABINIT gives the forces and stresses, and our own scripts fit the constants to them. Outside our DFT code they also relax the atoms, and they correct VASP's stress for its cutoff."}, "notes": ["VASP strained the relaxed crystal, in AM05."], "structure": {"cell": {"a": 5.738}, "sites": [["Yb", "4a", 0, 0, 0], ["Se", "4b", 0.5, 0.5, 0.5]], "relaxed_in": "AM05", "starting_structure": "a measured one from the Crystallography Open Database"}, "values": {"bulk_modulus_in_GPa": 57, "shear_modulus_in_GPa": 44, "Young's_modulus_in_GPa": 104}, "notes_on_the_results": {"notes": ["Elastic constants in GPa (atoms relaxed under strains of about 2%): C₁₁ = 154, C₁₂ = 8.7, C₄₄ = 30.7.", "A polycrystal, by Hill's mean: bulk modulus 57.0 GPa, shear modulus 43.6 GPa, Young's modulus 104 GPa, Poisson's ratio 0.20."]}, "run_times": {"this_calculation": ["The learned potential PET-OMat, finite-difference Hessian to precondition DFT's relaxation, 2 runs (2 atoms): 1 s each on 4 vCPUs (AMD EPYC).", "VASP, AM05 relaxation in a fixed cell for the elastic constants, 2 runs (2 atoms, 20×20×20 k-mesh, 1 step): 2.4 to 3.0 min each on 16 vCPUs.", "Together these used 86 vCPU-minutes."]}}